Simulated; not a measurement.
{"formula": "Ca3Cr2Si3O12", "space_group": "Ia-3d", "property": "band gap", "method": {"name": "HSE06, without phonons or spin–orbit coupling", "program": "dft", "known_error": "In our tests on 44 magnetic insulators of 3d metals, HSE06 missed the measured gap, mostly an edge of absorption, by 0.7 eV on average, and was usually too wide."}, "notes": ["Excitations within a partly filled d shell can absorb light far below this gap.", "The remaining notes are on the crystal's structure and ground state.", "r²SCAN+U can choose the wrong magnetic order, or give one to a crystal that really has none."], "structure": {"cell": {"a": 12.008}, "sites": [["Ca", "24c", 0.125, 0, 0.25], ["Cr", "16a", 0, 0, 0], ["Si", "24d", 0.375, 0, 0.25], ["O", "96h", 0.0392, 0.0479, 0.6545]], "relaxed_in": "r²SCAN+U (U = 1 eV on Cr)", "starting_structure": "a measured one from the Crystallography Open Database"}, "values": {"band_gap_eV": 5.36, "gap_type": "direct", "valence_top_at": "H", "conduction_bottom_at": "H", "least_direct_gap_eV": 5.36, "sizes_of_the_largest_moments_within_atomic_spheres_μB": {"Cr": 2.48}}, "ground_state": {"method": "r²SCAN+U", "program": "dft", "energy_above_hull_meV_per_atom": 0, "band_gap_eV": 3.76, "magnetic_order": "antiferromagnetic"}, "run_times": {"this_property": ["HSE06 single point (80 atoms, 2×2×2 k-mesh, spin-polarised): 53 s on 32 vCPUs (Intel Xeon)."]}}